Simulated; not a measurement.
{"formula": "BaCaGa4O8", "space_group": "Imm2", "property": "relaxed structure and formation energy", "method": {"name": "r²SCAN", "program": "dft", "known_error": "On oxides and halides in our tests, it missed measured formation enthalpies by 0.07 eV per atom and volumes by 1% on average. Its competing phases and elements may have used any of our builds. Put on one zero, their energies agreed within 0.13 meV per atom in nine of ten, but about one magnetic run in fifty ended in another state."}, "notes": ["A learned potential took the relaxation's first steps, and DFT finished it. No distortion of lower symmetry was looked for, except any that an order of spins or orbitals brings, so the crystal may be unstable against one.", "The hull is built from a list of measured and predicted phases of these elements, in the same method. Most of those were relaxed by a learned potential and then loosely by DFT, which in a few left the potential's cell as it was.", "A label such as O1 counts that element's sites, in the structure's order.", "The formation energy is relative to bcc Ba, fcc Ca, α-Ga and O₂ molecules.", "Our list of phases has no other structure of this formula, so none was compared.", "The gap in r²SCAN is typically 20 to 30% too narrow, by our tests."], "values": {"formation_energy_eV_per_atom": -2.468, "energy_above_hull_meV_per_atom": 0, "cohesive_energy_eV_per_atom": 5.2, "band_gap_eV": 3.84, "gap_is_direct": true, "least_direct_gap_eV": 3.84, "density_g_per_cm3": 4.97, "volume_Å3_per_atom": 13.94, "magnetic_order": "none", "dimensions_of_bonding": 3, "is_polar": true, "nearest_neighbours_Å": {"Ga–O": 1.84, "Ca–O": 2.38, "Ba–O": 2.75}, "neighbours": {"Ba": "10 O at 2.75 to 3.31 Å", "Ca": "8 O (2 at 2.38, 4 at 2.44 and 2 at 3.13 Å) [2 more O at 3.75 Å]", "Ga": "4 O (2 at 1.84 and 2 at 1.85 Å) [GaO₄ tetrahedron, angles 101 to 114°]", "O1": "2 Ga at 1.84 Å (114° apart), 2 Ba at 2.75 and 3.31 Å and 1 Ca at 3.13 Å", "O2": "2 Ga at 1.84 Å (137° apart), 1 Ca at 2.38 Å and 1 Ba at 3.02 Å", "O3": "2 Ga at 1.85 Å (113° apart), 1 Ca at 2.44 Å and 1 Ba at 2.91 Å"}, "shortest_distances_of_other_pairs_Å": {"Ga–Ga": 3.07, "Ca–Ga": 3.35, "Ba–Ga": 3.51}, "lowest_mixture_of_other_formulas": [{"formula": "Ba2Ga6O11", "space_group": "Pnnm", "share_of_atoms": 0.452, "formation_energy_eV_per_atom": -2.368, "structure_is_from": "the Materials Project"}, {"formula": "Ca3Ga4O9", "space_group": "Cmm2", "share_of_atoms": 0.381, "formation_energy_eV_per_atom": -2.57, "structure_is_from": "the Materials Project"}, {"formula": "BaGa2O4", "space_group": "Cmc2_1", "share_of_atoms": 0.167, "formation_energy_eV_per_atom": -2.454, "structure_is_by_analogy": true}], "energy_above_that_mixture_meV_per_atom": -9}, "measured": ["Measured at 293 K: a = 8.254 Å, b = 9.208 Å and c = 5.161 Å (Kubota et al., Acta Crystallographica C, 1999; COD 2008101). The relaxed volume is 0.5% smaller. In the measured cell, the relaxed fractional coordinates put every atom within 0.07 Å of its measured place.", "Measured: volume 14.01 Å³/atom (293 K, diffraction)."], "structure": {"cell": {"a": 8.235, "b": 9.185, "c": 5.159}, "sites": [["Ba", "2a", 0, 0, 0], ["Ca", "2b", 0, 0.5, 0.4207], ["Ga", "8e", 0.2084, 0.3325, 0.9495], ["O", "4c", 0.1925, 0, 0.5633], ["O", "4d", 0, 0.3262, 0.0786], ["O", "8e", 0.2047, 0.3345, 0.5918]], "relaxed_in": "r²SCAN", "before_relaxation": {"source": "a measured one from the Crystallography Open Database", "space_group": "Imm2", "cell": {"a": 8.254, "b": 9.208, "c": 5.161}, "sites": [["Ba", "2a", 0, 0, 0], ["Ca", "2b", 0, 0.5, 0.4339], ["Ga", "8e", 0.2084, 0.3328, 0.9612], ["O", "4c", 0.1872, 0, 0.581], ["O", "4d", 0, 0.3296, 0.079], ["O", "8e", 0.2061, 0.3306, 0.6052]]}}, "notes_on_the_results": {"notes": ["Through its 10 O, Ba shares faces with 2 Ca, edges with 2 Ba and 8 Ga, and corners with 4 Ca and 4 Ga. Through its 8 O, Ca shares faces with 2 Ba, edges with 4 Ga, and corners with 4 Ba and 8 Ga. Through its 4 O, Ga shares edges with 2 Ba and 1 Ca, and corners with 1 Ba, 2 Ca and 4 Ga (Ga–O–Ga 113 to 137°).", "The relaxed crystal is itself among the listed phases, one from the Materials Project, and the Materials Project or the COD lists a sample in its space group.", "No moments survive from a start with parallel spins.", "The band gap is direct, at Γ. The valence bands are as high at a point near k = (0, 0.25, 0), to within 0.01 eV. Here k is in the reciprocal axes of the conventional cell."]}, "run_times": {"relaxation_and_ground_state": ["r²SCAN single point, 2 runs (14 atoms): 24 s (256 k-points) and 34 s (45 k-points, spin-polarised) on 4 vCPUs (Intel Xeon).", "r²SCAN relaxation (14 atoms, 45 k-points, 4 steps): 14 s on 4 vCPUs (Intel Xeon 6975P-C).", "r²SCAN single point with band energies, 2 runs (14 atoms, 45 k-points): 18 s (bands at 11 k-points) and 26 s (bands at 72 k-points) on 4 vCPUs (Intel Xeon).", "Together these used 7.7 vCPU-minutes."]}}